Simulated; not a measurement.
{"formula": "Li8Nb2O9", "space_group": "P-1", "property": "point defect", "of": {"defect": "N on O's site", "site": ["O", "2i", 0.1034, 0.3764, 0.6574]}, "method": {"name": "HSE06 supercell at one k-point, with the atoms held where r²SCAN left them after a search in PBEsol, and corrected for its size", "program": "VASP 6.6.1, with our DFT code for the band gap and the permittivities, and pydefect 0.10.1 for the correction"}, "notes": ["Charges from +3 to −1 were calculated, in a supercell of 152 atoms whose images lie 8.8 Å apart. There, at one mean-value k-point, away from Γ, VASP relaxed 21 defect structures with PBEsol, and then, with r²SCAN, the best at each charge that the defect held. A relaxation stops, often at its first step in the second functional, once it is predicted to gain under 4 meV more in the first or 8 meV in the second, and that gain is counted. One that runs out of steps may have up to 50 meV left. The size correction (after Kumagai and Oba) uses a static permittivity of 18 to 21 by axis. Of three sites it is on the one that is lowest at a charge of −1, by 0.20 and 0.43 eV in PBEsol. Its other charges were started only there, and on another site its levels may differ. Of the 18 sites that O has, only three were calculated.", "In such a compound of Nb, HSE06's gap may be too wide as well as too narrow, and the levels' depths err with it.", "The remaining notes are on the crystal's structure and ground state.", "In a wide-gap oxide of Ti, V, Nb, Ta, Mo or W, the gap in r²SCAN is typically 0 to 15% below the measured edge of absorption, by our tests."], "caution": "Some of these results are doubtful; see the notes after them.", "values": {"host_band_gap_eV": 4.94, "stable_charges": [3, 2, -1], "further_charges_may_be_stable": true, "transition_levels": [{"charges": "+3/+2", "above_valence_band_eV": 1.12, "below_conduction_band_eV": 3.81}, {"charges": "+2/-1", "above_valence_band_eV": 1.98, "below_conduction_band_eV": 2.96}]}, "structure": {"cell": {"a": 5.845, "b": 8.763, "c": 15.144, "alpha": 87.15, "beta": 79.16, "gamma": 70.65}, "sites": [["Li", "2i", 0.0216, 0.1257, 0.0429], ["Li", "2i", 0.0672, 0.6216, 0.462], ["Li", "2i", 0.0913, 0.8776, 0.7368], ["Li", "2i", 0.0957, 0.4083, 0.1429], ["Li", "2i", 0.1705, 0.6239, 0.2383], ["Li", "2i", 0.1751, 0.8702, 0.5372], ["Li", "2i", 0.2056, 0.3732, 0.9605], ["Li", "2i", 0.2445, 0.909, 0.3459], ["Li", "2i", 0.2856, 0.6274, 0.0498], ["Li", "2i", 0.2897, 0.3758, 0.7625], ["Li", "2i", 0.3297, 0.1289, 0.4456], ["Li", "2i", 0.3684, 0.8394, 0.1599], ["Li", "2i", 0.416, 0.3789, 0.5235], ["Li", "2i", 0.4395, 0.8771, 0.9781], ["Li", "2i", 0.4496, 0.1246, 0.261], ["Li", "2i", 0.4741, 0.6589, 0.6483], ["Nb", "2i", 0.0065, 0.3735, 0.3498], ["Nb", "2i", 0.1413, 0.1245, 0.8565], ["Nb", "2i", 0.2426, 0.1274, 0.6385], ["Nb", "2i", 0.3924, 0.6237, 0.8553], ["O", "2i", 0.0229, 0.3555, 0.8567], ["O", "2i", 0.0367, 0.1369, 0.5546], ["O", "2i", 0.0422, 0.8739, 0.2523], ["O", "2i", 0.1005, 0.6342, 0.9404], ["O", "2i", 0.1034, 0.3764, 0.6574], ["O", "2i", 0.1302, 0.1431, 0.3436], ["O", "2i", 0.1462, 0.8877, 0.0629], ["O", "2i", 0.193, 0.6235, 0.7494], ["O", "2i", 0.2053, 0.3842, 0.4365], ["O", "2i", 0.2638, 0.8731, 0.8429], ["O", "2i", 0.2775, 0.6142, 0.5593], ["O", "2i", 0.3094, 0.3725, 0.2471], ["O", "2i", 0.3401, 0.113, 0.9437], ["O", "2i", 0.359, 0.8961, 0.643], ["O", "2i", 0.4217, 0.364, 0.0563], ["O", "2i", 0.4238, 0.1251, 0.7506], ["O", "2i", 0.4747, 0.8575, 0.441], ["O", "2i", 0.4882, 0.6059, 0.1558]], "relaxed_in": "r²SCAN", "starting_structure": "a calculated one from the Materials Project"}, "ground_state": {"method": "r²SCAN", "program": "our DFT code", "energy_above_hull_meV_per_atom": 0, "magnetic_order": "none"}, "notes_on_the_results": {"notes": ["VASP then ran HSE06 on five of the defect's structures and on the perfect cell, with the atoms held. Those are the states that were stable in r²SCAN or might become so, and the hybrid hasn't tested any other charge. The valence-band top is the perfect cell's highest level, moved by r²SCAN's step from its k-point to the true top, and the gap of 4.9 eV is HSE06's by our DFT code.", "As the Fermi level rises through the gap, the defect's charge goes from +3 to +2, then −1. (+3/+2) lies 1.12 eV above the valence-band top and 3.81 eV below the conduction-band bottom. (+2/−1) lies 1.98 eV above the valence-band top and 2.96 eV below the conduction-band bottom. It takes more than one electron at once (negative U), and there the charge +1 lies 0.45 eV higher and 0 lies 0.05 eV higher.", "Counting from the valence-band top, the study from r²SCAN's energies, in the same gap, has (+3/+2) at 1.15 eV; (+2/0) at 1.86 eV; (0/−1) at 2.00 eV.", "At a charge of −1, it has 2 Nb at 2.00 Å and 4 Li at 2.06 to 2.37 Å, where O had 4 Li at 2.03 to 2.47 Å and 2 Nb at 2.07 Å. At a charge of +2, with one unpaired electron and 83% of the atoms' spin on one N and one O, it has 1 O at 1.37 Å, 2 Li at 2.12 to 2.55 Å and 2 Nb at 2.20 to 2.25 Å, where O had 4 Li at 2.03 to 2.47 Å and 2 Nb at 2.07 Å (of which 2 Li are now 2.39 to 2.43 Å away), and lies 0.3 Å off the site, and one O atom has moved 1.4 Å towards the defect's site. At a charge of +3, with two unpaired electrons and 85% of the atoms' spin on one N and one O, it has 1 O at 1.28 Å and 2 Li at 2.17 to 2.35 Å, where O had 4 Li at 2.03 to 2.47 Å and 2 Nb at 2.07 Å (of which 2 Li are now 2.55 to 2.86 Å away and 2 Nb are now 2.36 to 2.41 Å away), and lies 0.7 Å off the site, and one O atom has moved 1.3 Å towards the defect's site.", "At a charge of +3, HSE06 leaves a force of 1.3 eV/Å, net of any in the perfect cell, on an atom, so that state might gain up to some tenths of an eV by relaxing.", "No charge more positive than +3 was calculated, though it may reach one, so a level may be missing. Each charge's spin was chosen at a k-point that splits degenerate levels, and in PBEsol unless another came close there, so a higher one may be the true one. Only the nearest neighbours are listed, so longer bonds may be left out."], "on_the_method": {"known_error": "Only two deep acceptors' levels were checked, which were 0.06 and 0.13 eV deeper than measured."}}, "run_times": {"this_property": ["Our DFT code, r²SCAN single point (76 atoms, 16 k-points): 25 s on 4 vCPUs (Intel Xeon 6975P-C).", "Our DFT code, HSE06 single point with band energies (76 atoms, 12 k-points, bands at 3 k-points): 5.0 min on 32 vCPUs (Intel Xeon).", "Our DFT code, r²SCAN single point with band energies (76 atoms, 30 k-points, bands at 4 k-points): 11 s on 16 vCPUs (AMD EPYC).", "Our DFT code, r²SCAN DFPT Γ-point phonons, permittivity and Born charges with their ground state (76 atoms, 16 k-points, further k-points of its own for the field's response): 13 s on one H100 GPU.", "pydefect, finite-size charge corrections, 27 runs: 2 to 4 s each on 4 vCPUs, summing to 80 s.", "Its runs, timed or not, include those on the perfect crystal, and the semilocal search for the defect's structures."]}}